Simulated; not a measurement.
{"defect": "interstitial O", "stack": "monoclinic HfO₂(010) between Mo(110) electrodes", "series": ["Interstitial O, in a stack of monoclinic HfO₂(010) between Mo(110) electrodes, by its depth"], "model": "The clean cell has 243 atoms and an area of 107 Å², with sides of 10.6 and 10.2 Å. It repeats the electrode and the oxide with no vacuum, so it's a shorted capacitor with two interfaces, whose outer planes of metal are 21.0 Å apart. The electrode is 5 atomic planes of bcc Mo(110). It's strained by +2.5% and −1.0% in the plane, to fit the oxide, which has r²SCAN's lattice. The oxide has its exact formula, with no further oxygen for the electrode. From interface 1 to 2, its planes of 8 cations have 8, 16, 16, 16, 16, 16, 16 and 8 O atoms before, between and after them. The learned potential PET-MAD annealed its faces from 2200 K, with springs that kept the electrode whole and the layers from mixing. r²SCAN took the lowest of 3 such stacks, tried 14 local disturbances on it (none of the last round lowered it by over 0.06 eV), and relaxed its atoms and period. It is one model, and a real interface has many structures.", "method": "Plane-wave PAW DFT in our DFT code, with waves that fade out about a cutoff of 510 eV and end at 561, a shifted 2×2×1 k-mesh and 0.2 eV of Gaussian smearing, extrapolated to none. The meta-GGA r²SCAN and the screened hybrid HSE06 each relaxed all the atoms, and the meta-GGA LAK is a single point on r²SCAN's structures. Each functional's last run had a search for lower electronic states, and a free spin unless a note says otherwise. A hybrid gives the oxide the widest gap of these, and is the least suited to the metal. The learned potential PET-MAD relaxed 28 starts at this site. r²SCAN relaxed 1 of the resulting forms, and then the lowest with its ions moved as for a higher and a lower charge. HSE06 began from r²SCAN's lowest, from any near rival of another charge, and with those moves if a level lay near the Fermi level. Before r²SCAN's lowest form was chosen, another learned potential relaxed 64 distortions of the best so far, and r²SCAN relaxed 3 of the new forms that it gave. The lattice is the clean stack's. Every formation energy includes r²SCAN's step to a 4×4×1 mesh, which is −0.05 eV. The oxide's band edges are its bulk's in the same functional, lined up by the potential at its inner atoms. The cell is neutral, so any charge on the defect comes from the electrodes, whose Fermi level sets it. Every value is for this cell's 9.4 × 10¹³ defects per cm², with no correction to a lone defect. Inside the oxide that density favours smaller charges, lowers a positive defect's levels and raises a negative one's. No value has vibrations or temperature.", "known_errors": "Against 10 measured barriers for electrons, in stacks with stoichiometric interfaces, HSE06 was 1.34 eV off on average (42% of their size), mostly too low. That failed our check, as it did no better between like cases than predicting no change. Against 8 measured barriers for electrons, in stacks with oxidised interfaces, HSE06 was 0.80 eV off on average (25% of their size), mostly too low. That failed our check, as it did no better between like cases than predicting no change. A defect's shift of the barrier had the measured sign in 9 of 9 cases in HSE06, as a median over sites, though 7 of those medians were under 0.1 eV. No formation energy or size of a shift was checked. Where this model's barriers differ from a real gate's, a defect inside the oxide can take another charge there, and its energy differs by about its charge times that. In r²SCAN, doubling the cell's area (at one k-point) lowered the formation energies of charged defects inside the oxide by 0.07 to 0.21 eV in HfO₂ (four cases, averaging 3.5% of their mean size) and by 0.4 to 0.5 eV in SiO₂ (three, 23%). It moved two in amorphous Al₂O₃ by −0.1 and +0.7 eV, the second of which had rebuilt the small cell's glass, and two at an interface by up to 0.06 eV. A harder search, from other random starts, agreed within 0.02 eV in 22 of 23 sampled cases, and lowered one O vacancy in a glass by 1.4 eV (23%). Both used only PET-MAD. Further starts from another learned potential lowered 5 of 50 cases by over 0.1 eV, by a median of 0.4 eV (19%) and up to 4.8, and the method says whether this case had those. No search annealed, so a lower form can still be missed, above all in a glass.", "notes": ["Only places within 3 to 4 Å of one void were tried."], "conventions": "A formation energy exchanges atoms with O₂ molecules. Edges and peaks count from the Fermi level, and the near atoms' places from the defect, with z rising through the oxide from interface 1 to 2. The barrier runs from the Fermi level to the oxide's conduction edge, and HSE06's is for its own relaxed stack. The bands' shift fades towards a far electrode because the two are shorted. The barrier's shift follows that of the bands back to the nearer interface, and a positive one raises the electrode's effective work function. A peak is one in the density of Kohn–Sham states on the oxide's atoms near the defect, between −5 and +2.8 eV, and isn't a charge transition level. An orbital of both spins that lay wholly on those atoms would count as two states.", "formation_energy_eV": {"HSE06": -4.42, "LAK": -4.64, "r²SCAN": -4.69}, "electron_barrier_of_the_clean_interface_eV": {"HSE06": 1.46, "LAK": 1.26, "r²SCAN": 1.12}, "shift_of_that_barrier_eV": {"HSE06": 0.07, "LAK": 0.04, "r²SCAN": 0.04}, "agreement_of_the_functionals": {"formation_energy": "the same sign in all, with a spread of 0.27 eV, or 6% of its mean size", "shift_of_the_barrier": "the same sign in all, with a spread of 0.03 eV"}, "relaxed_structure": {"HSE06": {"bonds_angstrom": {"O244": {"Hf84": 2.03, "Hf108": 2.07, "Hf88": 2.14}}, "new_bonds_between_host_atoms_angstrom": {"Mo63–O92": 2.26, "Mo67–O92": 2.26, "Mo72–O92": 2.17, "Hf86–O92": 2.29, "Hf89–O92": 2.11}, "broken_bonds_angstrom": {"Hf84–O92": 4.58, "Hf88–O92": 4.44, "O92–Hf108": 4.05}, "largest_move_of_a_host_atom_angstrom": {"within 5 Å": 3.6, "beyond": 0.09}, "near_atoms_angstrom": {"O244": [0.0, 0.0, 0.0], "Hf84": [-0.31, 1.81, -0.88], "Hf108": [0.81, -1.01, 1.62], "Hf88": [-1.76, -1.08, -0.55], "O102": [-0.58, -2.34, 0.7], "O80": [-1.97, 0.71, -1.44], "O105": [2.58, 0.08, 0.97], "O104": [-2.67, 0.04, 1.0], "O116": [0.75, 0.77, 2.67], "O97": [1.06, 2.73, 0.58], "O77": [-0.36, -2.4, -2.03], "O99": [2.12, -2.34, 0.48], "O100": [-1.57, 2.74, 0.54], "O79": [1.26, 2.73, -1.92], "O92": [2.37, -1.71, -2.05], "Hf89": [3.53, -0.92, -0.48], "O120": [-0.46, -1.82, 3.17]}}, "r²SCAN": {"bonds_angstrom": {"O244": {"Hf84": 2.03, "Hf108": 2.07, "Hf88": 2.15}}, "new_bonds_between_host_atoms_angstrom": {"Mo63–O92": 2.26, "Mo67–O92": 2.26, "Mo72–O92": 2.18, "Hf86–O92": 2.29, "Hf89–O92": 2.1}, "broken_bonds_angstrom": {"Hf84–O92": 4.53, "Hf88–O92": 4.39, "O92–Hf108": 4.0}, "largest_move_of_a_host_atom_angstrom": {"within 5 Å": 3.53, "beyond": 0.07}}}, "other_minima_without_the_electronic_search": {"r²SCAN": [{"eV_higher": 0.9, "bonded_to": "three Hf"}, {"eV_higher": 0.93, "bonded_to": "three Hf"}, {"eV_higher": 0.98, "bonded_to": "three Hf"}]}, "electrons": {"HSE06": {"oxide_edges_nearest_the_defect_in_the_clean_stack_eV": {"valence": -4.21, "conduction": 1.47}, "those_edges_as_the_layer_of_defects_shifts_them_eV": {"valence": -4.17, "conduction": 1.51}, "peaks_that_it_adds_in_that_gap": "none found", "bader_electrons_gained_by_the_electrode": -0.99, "bader_charges": {"O244": -1.36, "Hf84": 2.45, "Hf108": 2.78, "Hf88": 2.71}, "their_changes_from_the_clean_stack": {"Hf84": 0.01, "Hf108": 0.0, "Hf88": -0.01}, "spin_on_the_near_atoms_muB": 0.0, "shift_of_the_oxide's_bands_eV_by_distance_from_that_interface": {"5 Å": 0.04, "8 Å": 0.04, "11 Å": 0.03, "14 Å": 0.02, "17 Å": 0.01}}, "LAK": {"oxide_edges_nearest_the_defect_in_the_clean_stack_eV": {"valence": -3.54, "conduction": 1.27}, "those_edges_as_the_layer_of_defects_shifts_them_eV": {"valence": -3.52, "conduction": 1.29}, "peaks_that_it_adds_in_that_gap": "none found", "bader_electrons_gained_by_the_electrode": -0.98, "bader_charges": {"O244": -1.37, "Hf84": 2.46, "Hf108": 2.79, "Hf88": 2.72}, "their_changes_from_the_clean_stack": {"Hf84": 0.0, "Hf108": 0.0, "Hf88": 0.0}, "spin_on_the_near_atoms_muB": 0.0, "shift_of_the_oxide's_bands_eV_by_distance_from_that_interface": {"5 Å": 0.02, "8 Å": 0.03, "11 Å": 0.03, "14 Å": 0.02, "17 Å": 0.01}}, "r²SCAN": {"oxide_edges_nearest_the_defect_in_the_clean_stack_eV": {"valence": -3.46, "conduction": 1.12}, "those_edges_as_the_layer_of_defects_shifts_them_eV": {"valence": -3.45, "conduction": 1.14}, "peaks_that_it_adds_in_that_gap": "none found", "bader_electrons_gained_by_the_electrode": -0.94, "bader_charges": {"O244": -1.34, "Hf84": 2.4, "Hf108": 2.73, "Hf88": 2.67}, "their_changes_from_the_clean_stack": {"Hf84": 0.0, "Hf108": 0.0, "Hf88": 0.0}, "spin_on_the_near_atoms_muB": 0.0, "shift_of_the_oxide's_bands_eV_by_distance_from_that_interface": {"5 Å": 0.02, "8 Å": 0.03, "11 Å": 0.02, "14 Å": 0.02, "17 Å": 0.01}}}, "in_a_second_code": {"about": "r²SCAN single points in VASP at 600 eV, on the same structures and 2×2×1 mesh, with and without spin, and with its own molecules' energies and our DFT code's step to the denser mesh.", "formation_energy_eV": -4.73, "shift_of_the_barrier_eV": 0.03}, "run_times": ["search of the defect's forms with the learned potential PET-MAD (244 atoms): 247 s on 16 vCPUs (Intel Xeon).", "relaxation with r²SCAN in our DFT code (243 atoms): 127 s on 16 vCPUs (AMD EPYC).", "single point with r²SCAN in our DFT code, 4 runs (243 to 244 atoms): 264 to 2,087 s each on 32 vCPUs (AMD EPYC, AMD EPYC 9755).", "relaxation with r²SCAN in our DFT code, 6 runs (244 atoms): 403 to 1,032 s each on 32 vCPUs (AMD EPYC, AMD EPYC 9755, Intel Xeon).", "relaxations with a learned potential, and not DFT (244 atoms): 15 s on one shared H100.", "single point with HSE06 in our DFT code, 2 runs (243 atoms): 216 to 222 s each on one H200.", "relaxation with HSE06 in our DFT code (243 atoms): 44 s on one H100.", "relaxation with HSE06 in our DFT code (244 atoms): 1,749 s on 60 vCPUs (AMD EPYC).", "run in our DFT code that needed a larger machine (244 atoms): 2,722 s on 60 vCPUs (AMD EPYC).", "single point with HSE06 in our DFT code (244 atoms): 266 s on one H100.", "single point with LAK in our DFT code, 2 runs (243 to 244 atoms): 887 to 2,483 s each on 32 vCPUs (AMD EPYC, AMD EPYC 9755)."]}